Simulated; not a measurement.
{"formula": "CaMg4Sn2", "space_group": "P4_2/mnm", "property": "orbital make-up of the electronic states", "method": {"name": "r²SCAN, with Löwdin's projections of the states", "program": "our DFT code", "known_error": "In our tests on 61 crystals, our DFT code and VASP agreed within 0.05 eV on a centre and 1 point on a share nine times in ten, but another choice of orbitals often changes a share by 10 to 60% of itself, and typically moves a centre by 0.1 eV, or by 0.3 for an early metal's d and 0.7 for a metal's p."}, "notes": ["Our DFT code projects the states on free atoms' orbitals, made orthogonal by Löwdin's method, and our own script averages over energy, so counts and shares are approximate.", "A shell's centre is the mean energy of the middle 80% of its filled states, over all its element's atoms, and its marks are the means around their 10% and 90% points. Its count includes its share of the bonds, so a formally empty shell has one too.", "Energies are from the Fermi level, and states are counted down to −17 eV. A shell may have gaps between its marks, so its centre is a mean and needn't be a level. Weight in a distant band can pull a mark far out, and the centre too.", "Densities of states are of both spins, and are converged to about 5%, except beside narrow peaks and in dips. Those at the Fermi level are averaged over about 0.1 eV, so beside a steep edge they take in its tail.", "The empty d shell of Ca is projected on for the shares, and not for the counts.", "The d shell of Ca is wide enough to take in part of the neighbours' states, so its weight at the Fermi level can be too high.", "These states are calculated without spin–orbit coupling, which would split Sn 5p."], "caution": "Some of these results are doubtful; see the notes after them.", "structure": {"cell": {"a": 8.817, "c": 4.558}, "sites": [["Ca", "2a", 0, 0, 0], ["Mg", "8i", 0.1552, 0.5924, 0], ["Sn", "4f", 0.2924, 0.2924, 0]], "relaxed_in": "r²SCAN", "starting_structure": "a calculated one from the Alexandria database"}, "values": {"filled_shells": {"Sn 5s": {"electrons_per_atom": 1.7, "centre_eV": -7.65, "lower_mark_eV": -8.6, "upper_mark_eV": -3.6}, "Sn 5p": {"electrons_per_atom": 4.4, "centre_eV": -2.41, "lower_mark_eV": -4.5, "upper_mark_eV": -0.9}}, "states_at_the_fermi_level_per_eV_per_atom": 0.36, "mean_states_per_eV_per_atom_in_ranges_from_the_fermi_level": {"−1.5 to 0 eV": 0.38, "−0.3 to 0 eV": 0.28, "0 to 0.3 eV": 0.29, "0 to 1.5 eV": 0.36}, "shares_at_the_fermi_level_percent": {"Sn 5p": 23, "Ca 3d": 19, "Sn 5s": 3, "the rest": 55}, "states_at_the_fermi_level_per_eV_per_atom_of_its_element": {"Ca 3d": 0.47, "Sn 5s": 0.032, "Sn 5p": 0.3}}, "ground_state": {"method": "r²SCAN", "program": "our DFT code", "energy_above_hull_meV_per_atom": 54, "magnetic_order": "none"}, "notes_on_the_results": {"notes": ["Within 1.5 eV of the Fermi level the density of states, per eV and atom and averaged over about 0.1 eV, is highest (0.69) at the lower end of that range. Within 1.5 eV of the Fermi level it is lowest (0.21) at −0.30 eV.", "The rest of the states lies in shells that aren't named, such as most elements' outer s, or in no orbital, as between the atoms. At the Fermi level it is so large that the named shells are a poor description. Most metals' empty p shells aren't projected on, so their neighbours' counts and shares take in part of that weight."]}, "run_times": {"this_property": ["Our DFT code, r²SCAN single point with density of states, 2 runs (14 atoms, 128 k-points, 960-point k-mesh for the density of states): 25 to 30 s each on 16 vCPUs (AMD EPYC).", "Of these, the runs added for the analysis of the shells (methods run: r²SCAN) used 6.7 vCPU-minutes.", "Of these, the runs added for the analysis of the Fermi level (methods run: r²SCAN) used 8.0 vCPU-minutes.", "A calculation may also rest on runs that weren't added for it."]}}